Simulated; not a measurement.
{"formula": "AsSeBr", "space_group": "P2_1/m", "property": "refractive index and optical absorption", "method": {"name": "r²SCAN+rVV10 by independent particles, moved to HSE06's gap, without excitons, local fields, phonons or spin–orbit coupling", "program": "dft", "known_error": "In our tests on 54 crystals with direct gaps over 1.2 eV, it missed the refractive index measured below the gap by 3% on average, while Abbe numbers were about a quarter too high, and absorption near the edge was often only half the measured."}, "notes": ["Local fields would lower the index and the absorption most for light polarised perpendicular to its layers. In our tests on four layered semiconductors, that index less the one within the layers was 0.2 to 0.6 too high, so a large birefringence may be half the real one, and a small one many times too small or of the wrong sign.", "The onsets share the error of HSE06's gap. In our tests on 150 semiconductors to which it gave 1 to 4 eV, HSE06 missed the measured gap by 0.3 eV on average, and was up to about 1 eV too narrow in ionic ones.", "Coordinates of k are in the reciprocal axes of the conventional cell.", "The remaining notes are on the crystal's structure and ground state.", "The gap in r²SCAN+rVV10 is typically 20 to 30% too narrow, by our tests."], "caution": "Some of these results are doubtful; see the notes after them.", "structure": {"cell": {"a": 6.622, "b": 3.782, "c": 6.366, "beta": 91.09}, "sites": [["As", "2e", 0.2258, 0.25, 0.4985], ["Se", "2e", 0.9184, 0.25, 0.2663], ["Br", "2e", 0.6029, 0.25, 0.7756]], "relaxed_in": "r²SCAN+rVV10", "starting_structure": "a calculated one, made by putting other elements into a structure from the Materials Project or the Crystallography Open Database and relaxing it with the learned potential PET-OMat"}, "values": {"refractive_index_at_long_wavelengths": 3.2, "electronic_permittivity": 10.2, "refractive_index_at_589_nm": 3.89, "refractive_index_at_589_nm_by_polarisation": {"at 30° from c": 3.37, "at 29° from a": 3.92, "along b": 4.34}, "birefringence_at_long_wavelengths": 0.485, "birefringence_at_589_nm": 0.967, "abbe_number": null, "onset_of_direct_absorption_at_1_per_μm_eV": 1.72, "onset_above_band_gap_eV": 0.14, "onset_of_direct_absorption_at_10_per_μm_eV": 2.35, "direct_absorption_at_589_nm_per_μm": 6.0, "efficiency_of_an_ideal_solar_cell_0.5_μm_thick_by_direct_absorption_percent": 25.5}, "ground_state": {"method": "r²SCAN+rVV10", "program": "dft", "energy_above_hull_meV_per_atom": 11, "magnetic_order": "none"}, "notes_on_the_results": {"notes": ["Every transition is moved up by 0.37 eV, which makes the least direct gap 1.64 eV, as in HSE06. The band gap in HSE06 is 1.58 eV, and without phonons nothing is absorbed between the two.", "The transition across r²SCAN+rVV10's least direct gap, at a point near k = (0.42, 0, −0.06), is weak: its Kane energy 2|p|²/m is 0.45 eV, as a mean over polarisations. The first transition at that point whose mean Kane energy is 1 eV or more lies 0.77 eV higher.", "Some polarisation reaches 1 per μm at 1.65 eV, and at 1.98 eV all of them do, a spread of 0.33 eV. The first polarisation lies along a and the last at 11° from c, 78° apart.", "Up to 9 eV, the mean ε₂, smoothed by 0.1 eV, has a peak of 19 at 4.1 eV.", "Light of 589 nm lies above the direct gap, so the index there is the real part of a complex one, which we haven't tested and which can change fast with the wavelength. The mean index rises by 0.4025 from 656 to 486 nm, for an Abbe number of 7.2, which doesn't count, since the crystal absorbs at or near those wavelengths.", "Sunlight (AM1.5G) offers 26.3 mA/cm² above the band gap of 1.58 eV, of which a film 500 nm thick on a mirror, with no reflection at its front, absorbs 21.7 by direct transitions. With only the radiative loss of a perfect absorber with that gap, a film's efficiency would be 25.5%.", "The remaining notes are on the crystal's structure and ground state.", "The crystal lies 11 meV per atom above another structure of this formula, one built by analogy with a form of AsSeI, in space group P2_1/c, whose strongest bonds, judged by their lengths, form chains."]}, "run_times": {"this_property": ["HSE06 single point with band energies (6 atoms, 105 k-points, bands at 7 k-points): 14 s on 16 vCPUs (AMD EPYC).", "r²SCAN+rVV10 single point with independent-particle optics (6 atoms, 108 k-points, 68 bands, k·p interpolation between the k-points): 53 s on 4 vCPUs (Intel Xeon).", "r²SCAN+rVV10 single point with independent-particle optics (6 atoms, 108 k-points, 1 k-point for the optics, 10 empty bands): 16 s on 4 vCPUs (Intel Xeon).", "Together these used 8.3 vCPU-minutes."]}}